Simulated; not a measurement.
{"formula": "CoFe2(AsO4)2(OH)2·4H2O", "space_group": "P2_1/c", "property": "band gap", "method": {"name": "HSE06, without phonons or spin–orbit coupling", "program": "dft", "known_error": "In our tests on 44 magnetic insulators of 3d metals, HSE06 missed the measured gap, mostly an edge of absorption, by 0.7 eV on average, and was usually too wide."}, "notes": ["Excitations within a partly filled d shell can absorb light far below this gap.", "Coordinates of k are in the reciprocal axes of the conventional cell.", "The remaining notes are on the crystal's structure and ground state.", "r²SCAN+U can choose the wrong magnetic order, or give one to a crystal that really has none."], "caution": "The crystal's structure or ground state is in some doubt; see the notes after the results.", "structure": {"cell": {"a": 10.297, "b": 9.607, "c": 5.582, "beta": 94.07}, "sites": [["Co", "2a", 0, 0, 0], ["Fe", "4e", 0.453, 0.1365, 0.3379], ["H", "4e", 0.0206, 0.745, 0.8206], ["H", "4e", 0.1266, 0.5514, 0.9504], ["H", "4e", 0.128, 0.2151, 0.2105], ["H", "4e", 0.2171, 0.5775, 0.7423], ["H", "4e", 0.4164, 0.6601, 0.5156], ["As", "4e", 0.2946, 0.0693, 0.8261], ["O", "4e", 0.0457, 0.1952, 0.1179], ["O", "4e", 0.1275, 0.5894, 0.7861], ["O", "4e", 0.147, 0.0035, 0.7564], ["O", "4e", 0.2927, 0.2452, 0.8194], ["O", "4e", 0.3531, 0.0072, 0.0985], ["O", "4e", 0.3995, 0.014, 0.6184], ["O", "4e", 0.4628, 0.7301, 0.4265]], "relaxed_in": "r²SCAN+U (U = 2.3 eV on Co and 2.5 eV on Fe)", "starting_structure": "a calculated one from the Materials Project"}, "values": {"band_gap_eV": 3.0, "gap_type": "direct", "valence_top_at": "zone-boundary point k = (0.5, 0, −0.5)", "conduction_bottom_at": "zone-boundary point k = (0.5, 0, −0.5)", "least_direct_gap_eV": 3.0, "sizes_of_the_largest_moments_within_atomic_spheres_μB": {"Fe": 4.06, "Co": 2.63}}, "ground_state": {"method": "r²SCAN+U", "program": "dft", "energy_above_hull_meV_per_atom": 0, "band_gap_eV": 2.25, "magnetic_order": "ferrimagnetic", "kind_of_order_is_decided_in_this_method": false}, "notes_on_the_results": {"notes": ["Both edges belong to the minority spin.", "The remaining notes are on the crystal's structure and ground state.", "Learned potentials relaxed some other structures of this formula and put them higher, and DFT didn't calculate them, so one may still be lower.", "The magnetic order is undecided, since the lowest states are too close to rank with confidence."]}, "run_times": {"this_property": ["HSE06 single point with band energies (58 atoms, 16 k-points, bands at 4 k-points, spin-polarised): 2.3 min on 32 vCPUs (AMD EPYC)."]}}